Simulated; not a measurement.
{"material": "amorphous SiO₂/largely crystalline HfO₂ with an oxide layer of La, at 3.6×10¹⁴ cations/cm²", "family": "thinner and thicker dipole layers between amorphous silica and largely crystalline hafnia", "design": {"dopant": "La", "codopant": null, "share": 50, "cations": 4}, "added_cations_1e14_per_cm2": {"La": 3.63}, "method": "Learned potentials made this structure. NEP89 quenched the two films, and PET-MAD relaxed them, and then, with every mass set to 25 u, melted the middle of the stack at 5000 K, held it at 3200 K for 4.5 ps, cooled it to 1400 K in 9 ps and then to 100 K, and relaxed it. r²SCAN at 500 eV (PAW, Γ point, dipole correction) then relaxed it for up to 12 steps, towards 0.12 eV/Å. Atoms tagged 0 stayed where the potentials put them, and those tagged 2 moved as one body. The undoped stacks' and crystalline oxides' values were calculated beforehand in the DFT code, with the same PAW files. A threshold shift is the vacuum step of a blank, which is the same stack with a layer of HfO₂, less this stack's. The blank's layer has as many cations as this one. What HSE06 adds to the blank is taken from a blank with eight. No cell was tested for whether bonds still join the silica to the hafnia.", "check_against_measurements": "At this dose the method failed its check. With La, Al and Y, mean shifts from the blank were 0.165 V off, where predicting no shift gives 0.166, though the three came out in the measured order. From the stack with no layer, which wasn't the check's zero, they were 0.05 V off. The measured values were interpolated or scaled from other doses, and the other elements and quantities are unchecked at this one. Measured with La alone, in other stacks: −55 mV for each 10¹⁴/cm² (Suarez-Segovia et al., IEEE Electron Device Letters), and −0.35 V from a cap of unknown dose (Sato et al., VLSI Symposium 2008).", "limits": "There is no silicon channel, gate metal or fixed charge, and the layer was put at the interface by hand. The potentials have no explicit long-range electrostatics. PET-MAD's energies favour large dipoles more than r²SCAN's do, so it probably exaggerates differences between layers. The slab's free faces can set its gap. The melt's height is fixed by an assumed volume for each oxide, which the added thickness mostly repeats.", "note": "This is one small glass. Its step scatters from glass to glass by 0.6 to 1.2 V, depending on the layer, so only the mean of many is a prediction. A state's shares are as the DFT code divides it among the atoms, and another division would give other shares.", "zero_of_the_shifts": "The blank only adds HfO₂ to HfO₂, which should shift nothing, yet its vacuum step lies 0.21 ± 0.05 V from that of the stack with no layer, for an unknown cause. So the zero of these shifts is unsure by about that much, and those from the blank were mostly more negative than the measured ones.", "threshold_shift_of_all_cells_V": {"mean": -0.358, "standard_error": 0.069, "cells": 128, "mean_from_the_stack_with_no_layer": -0.145}, "r2SCAN": {"vacuum_step_hafnia_less_silica_eV": -1.605, "slab_gap_eV": 3.716, "highest_filled_state_shares": {"O": 0.94, "Si": 0.01, "Hf": 0.03, "La": 0.02}, "lowest_empty_state_shares": {"O": 0.39, "Si": 0.0, "Hf": 0.61, "La": 0.0}, "threshold_shift_V": -0.127, "largest_force_left_eV_per_angstrom": 0.075, "dopants": {"La": {"effective_coordination_number": 5.05, "oxygen_bond_angstrom": 2.38, "share_of_its_oxygens_on_Si": 0.56, "share_of_its_oxygens_on_Hf": 0.5}}, "Si_O_Si_bridges": 41, "oxygens_on_one_Si": 14, "O_O_bonds": 0}, "structure_from_the_learned_potentials": {"cell_angstrom": [10.5, 10.5, 28.0], "elements": "O O O O Si O O Si Si Si O O Si O O O O Si Si O O O O O Si Si O Si O O O O O Si Si Si O Si Si Si Si O O O O O O Si O O O O O O O O O O Si Si Si O O Si O O Si O O O Si O O O O O Hf O O Hf O O O O Hf O O O O O O O Hf O Hf O Hf O O Hf O O Hf Hf Hf Hf O Hf Hf O O Hf O O Hf O O O O O O Hf Hf O Hf O O O O O Hf Hf Hf O O Hf O Hf O O Hf O O O O La O La La O La O O O", "tags": "1011010000011000100100010110010101111111100011011001010111101110100100012111122221221221111122111222111211122112121221212111211212122222122112221111111111", "positions_angstrom": [[2.329, 6.376, 10.508], [8.428, 9.501, 7.547], [1.573, 2.484, 9.542], [5.07, 2.762, 12.818], [6.46, 1.243, 6.071], [8.751, 6.06, 17.087], [7.334, 5.438, 5.788], [0.918, 10.482, 6.585], [5.293, 10.36, 8.316], [8.407, 6.592, 6.246], [3.147, 2.494, 6.154], [3.601, 4.212, 15.077], [0.423, 6.74, 14.284], [2.041, 4.934, 6.124], [6.105, 4.55, 8.038], [6.341, 0.931, 7.663], [5.33, 10.271, 9.937], [0.314, 2.493, 8.398], [7.405, 8.448, 8.243], [2.166, 9.594, 10.214], [0.814, 1.424, 7.307], [8.409, 8.034, 5.416], [5.873, 8.886, 7.854], [4.807, 5.25, 10.268], [0.693, 5.272, 6.992], [6.781, 9.924, 10.662], [3.346, 9.083, 12.642], [3.574, 0.929, 6.199], [9.287, 2.164, 8.791], [4.558, 2.691, 9.847], [3.861, 0.274, 7.675], [3.877, 6.346, 12.537], [2.281, 0.068, 5.687], [0.771, 9.363, 9.409], [3.47, 7.625, 13.465], [9.81, 5.171, 12.022], [8.274, 4.722, 11.997], [0.871, 6.45, 9.791], [9.176, 1.177, 10.133], [5.608, 7.782, 16.007], [2.407, 10.176, 11.717], [7.872, 6.982, 7.738], [10.147, 10.115, 5.636], [5.003, 0.852, 5.401], [3.059, 6.077, 16.905], [0.231, 7.928, 9.873], [0.218, 3.897, 7.657], [7.448, 2.952, 15.359], [2.86, 3.941, 11.362], [9.927, 5.966, 6.221], [1.153, 6.205, 8.219], [1.92, 7.419, 14.009], [7.592, 0.254, 5.41], [1.062, 10.351, 12.575], [3.555, 4.084, 8.164], [7.602, 0.776, 10.181], [4.423, 7.805, 14.803], [0.329, 4.144, 12.705], [2.959, 2.546, 10.491], [6.264, 4.364, 6.406], [3.456, 5.463, 11.218], [10.181, 10.456, 9.86], [10.314, 5.457, 10.474], [4.898, 4.13, 9.078], [2.988, 1.206, 11.419], [6.743, 2.852, 5.956], [3.355, 4.049, 6.539], [9.395, 1.903, 11.531], [0.94, 9.397, 7.789], [4.732, 4.597, 5.85], [8.635, 9.6, 5.938], [7.451, 8.654, 9.86], [4.478, 9.558, 20.784], [10.16, 7.925, 15.125], [2.452, 1.454, 14.4], [5.891, 4.238, 18.346], [10.041, 4.493, 16.596], [7.247, 0.812, 22.543], [1.949, 9.557, 20.578], [0.707, 2.559, 22.166], [7.247, 7.814, 22.555], [8.259, 9.748, 16.943], [7.246, 4.307, 22.55], [4.804, 4.313, 22.592], [4.207, 2.445, 14.496], [4.803, 7.807, 22.595], [4.482, 2.561, 20.779], [3.134, 0.681, 18.948], [5.831, 0.909, 18.435], [8.37, 4.195, 18.888], [3.181, 4.326, 18.904], [0.262, 9.641, 17.049], [5.952, 2.559, 22.172], [9.725, 9.558, 20.787], [4.306, 4.568, 16.86], [5.488, 9.025, 17.188], [7.014, 2.594, 18.539], [4.805, 0.811, 22.595], [7.198, 6.067, 20.594], [5.95, 9.558, 22.176], [7.003, 8.068, 15.286], [2.988, 7.92, 19.014], [9.717, 0.904, 17.135], [0.702, 6.059, 22.168], [1.846, 2.652, 18.365], [1.757, 9.559, 18.488], [8.37, 0.839, 18.945], [3.364, 7.809, 21.063], [5.946, 6.06, 22.176], [0.735, 4.494, 18.274], [0.576, 5.509, 15.321], [8.611, 7.811, 21.077], [0.358, 2.591, 16.69], [7.196, 9.56, 20.59], [7.216, 5.846, 18.388], [4.481, 6.061, 20.776], [10.059, 4.313, 22.597], [5.741, 6.382, 16.913], [2.0, 7.812, 22.542], [3.493, 2.457, 17.071], [9.727, 6.062, 20.782], [1.985, 6.164, 18.487], [4.297, 0.524, 17.121], [2.819, 9.754, 16.776], [3.367, 4.31, 21.06], [5.963, 3.454, 15.733], [9.798, 0.569, 15.082], [1.954, 2.562, 20.578], [7.957, 7.84, 18.784], [2.0, 4.306, 22.535], [7.011, 9.718, 18.485], [3.369, 0.809, 21.061], [8.615, 4.311, 21.075], [10.06, 0.81, 22.595], [9.729, 2.563, 20.783], [0.705, 9.557, 22.167], [0.462, 7.535, 18.243], [8.617, 0.81, 21.072], [2.0, 0.807, 22.531], [7.538, 2.039, 14.033], [9.434, 8.012, 17.02], [1.951, 6.066, 20.582], [10.058, 7.807, 22.599], [7.202, 2.565, 20.589], [7.93, 2.107, 16.75], [1.424, 9.84, 14.857], [5.212, 0.774, 15.372], [0.314, 2.146, 13.456], [7.014, 2.886, 11.84], [0.661, 0.972, 18.628], [7.426, 10.177, 14.437], [8.653, 4.005, 15.25], [10.117, 6.545, 12.913], [6.81, 9.864, 12.242]]}, "structure_after_r2SCAN": {"cell_angstrom": [10.5, 10.5, 28.0], "elements": "O O O O Si O O Si Si Si O O Si O O O O Si Si O O O O O Si Si O Si O O O O O Si Si Si O Si Si Si Si O O O O O O Si O O O O O O O O O O Si Si Si O O Si O O Si O O O Si O O O O O Hf O O Hf O O O O Hf O O O O O O O Hf O Hf O Hf O O Hf O O Hf Hf Hf Hf O Hf Hf O O Hf O O Hf O O O O O O Hf Hf O Hf O O O O O Hf Hf Hf O O Hf O Hf O O Hf O O O O La O La La O La O O O", "tags": "1011010000011000100100010110010101111111100011011001010111101110100100012111122221221221111122111222111211122112121221212111211212122222122112221111111111", "positions_angstrom": [[2.298, 6.39, 10.514], [8.428, 9.501, 7.547], [1.571, 2.477, 9.54], [4.989, 2.839, 12.721], [6.46, 1.243, 6.071], [8.626, 6.147, 16.952], [7.334, 5.438, 5.788], [0.918, 10.482, 6.585], [5.293, 10.36, 8.316], [8.407, 6.592, 6.246], [3.147, 2.494, 6.154], [3.493, 4.297, 14.932], [0.356, 6.77, 14.161], [2.041, 4.934, 6.124], [6.105, 4.55, 8.038], [6.341, 0.931, 7.663], [5.303, 10.264, 9.93], [0.314, 2.493, 8.398], [7.405, 8.448, 8.243], [2.163, 9.619, 10.156], [0.814, 1.424, 7.307], [8.409, 8.034, 5.416], [5.873, 8.886, 7.854], [4.793, 5.267, 10.245], [0.693, 5.272, 6.992], [6.752, 9.908, 10.636], [3.299, 9.111, 12.579], [3.574, 0.929, 6.199], [9.287, 2.164, 8.791], [4.577, 2.691, 9.835], [3.861, 0.274, 7.675], [3.883, 6.367, 12.493], [2.281, 0.068, 5.687], [0.75, 9.367, 9.398], [3.423, 7.65, 13.382], [9.757, 5.205, 11.937], [8.228, 4.744, 11.903], [0.852, 6.459, 9.776], [9.148, 1.168, 10.11], [5.544, 7.846, 15.9], [2.391, 10.208, 11.652], [7.872, 6.982, 7.738], [10.147, 10.115, 5.636], [5.003, 0.852, 5.401], [2.934, 6.176, 16.744], [0.216, 7.935, 9.877], [0.218, 3.897, 7.657], [7.328, 3.043, 15.224], [2.844, 3.954, 11.32], [9.927, 5.966, 6.221], [1.153, 6.205, 8.219], [1.866, 7.424, 13.896], [7.592, 0.254, 5.41], [1.025, 10.404, 12.468], [3.555, 4.084, 8.164], [7.58, 0.752, 10.161], [4.377, 7.871, 14.704], [0.292, 4.22, 12.656], [2.966, 2.556, 10.466], [6.264, 4.364, 6.406], [3.44, 5.476, 11.19], [10.156, 10.454, 9.85], [10.281, 5.443, 10.393], [4.898, 4.13, 9.078], [3.017, 1.215, 11.38], [6.743, 2.852, 5.956], [3.355, 4.049, 6.539], [9.334, 1.93, 11.493], [0.94, 9.397, 7.789], [4.732, 4.597, 5.85], [8.635, 9.6, 5.938], [7.443, 8.639, 9.86], [4.326, 9.641, 20.616], [10.1, 7.969, 14.992], [2.361, 1.49, 14.317], [5.757, 4.321, 18.214], [9.888, 4.572, 16.48], [7.095, 0.894, 22.375], [1.797, 9.639, 20.41], [0.555, 2.641, 21.998], [7.094, 7.897, 22.387], [8.139, 9.85, 16.801], [7.094, 4.39, 22.382], [4.651, 4.395, 22.424], [4.099, 2.516, 14.378], [4.651, 7.889, 22.427], [4.33, 2.643, 20.611], [3.002, 0.754, 18.79], [5.701, 0.992, 18.273], [8.243, 4.264, 18.712], [3.045, 4.407, 18.734], [0.128, 9.71, 16.917], [5.8, 2.642, 22.004], [9.573, 9.64, 20.618], [4.175, 4.665, 16.714], [5.381, 9.094, 17.05], [6.867, 2.68, 18.366], [4.653, 0.894, 22.427], [7.046, 6.15, 20.426], [5.798, 9.641, 22.008], [6.979, 8.094, 15.242], [2.856, 7.993, 18.857], [9.602, 0.983, 16.983], [0.549, 6.142, 22.0], [1.707, 2.733, 18.187], [1.631, 9.627, 18.322], [8.238, 0.929, 18.79], [3.212, 7.891, 20.895], [5.794, 6.142, 22.008], [0.597, 4.562, 18.142], [0.466, 5.554, 15.218], [8.459, 7.893, 20.909], [0.229, 2.673, 16.525], [7.044, 9.643, 20.422], [7.092, 5.926, 18.237], [4.328, 6.143, 20.608], [9.907, 4.395, 22.429], [5.624, 6.444, 16.79], [1.848, 7.895, 22.374], [3.362, 2.526, 16.911], [9.575, 6.145, 20.614], [1.844, 6.244, 18.314], [4.168, 0.606, 16.974], [2.712, 9.81, 16.634], [3.214, 4.393, 20.892], [5.838, 3.514, 15.627], [9.691, 0.607, 14.944], [1.801, 2.644, 20.41], [7.822, 7.927, 18.631], [1.848, 4.388, 22.367], [6.885, 9.807, 18.328], [3.216, 0.892, 20.893], [8.462, 4.394, 20.907], [9.908, 0.893, 22.427], [9.577, 2.645, 20.615], [0.553, 9.639, 21.999], [0.327, 7.592, 18.056], [8.465, 0.893, 20.904], [1.848, 0.889, 22.363], [7.445, 2.118, 13.911], [9.286, 8.092, 16.837], [1.798, 6.148, 20.414], [9.906, 7.89, 22.431], [7.05, 2.647, 20.42], [7.818, 2.18, 16.593], [1.33, 9.842, 14.724], [5.111, 0.853, 15.247], [0.224, 2.21, 13.395], [6.928, 2.943, 11.72], [0.54, 1.056, 18.47], [7.303, 10.252, 14.343], [8.498, 4.128, 15.126], [10.04, 6.608, 12.79], [6.713, 9.838, 12.209]]}, "run_times": ["melt and quench of 2 cells with the learned potential PET-MAD, 64 runs (154 atoms): 1,943 to 4,357 s each on 4 vCPUs (AMD EPYC, Intel Xeon).", "r²SCAN relaxation, 128 runs (154 atoms): 103 to 865 s each on 16 vCPUs (AMD EPYC, Intel Xeon).", "HSE06 single point, 4 runs (154 atoms): 361 to 417 s each on 16 vCPUs (AMD EPYC)."]}